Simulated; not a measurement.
{"formula": "C12H12N10O10S2Zn", "space_group": "P-1", "property": "effective masses", "method": {"name": "r²SCAN+rVV10 without spin–orbit coupling or phonons, as the bare bands' conductivity masses, averaged over each edge's carriers at 300 K", "program": "The DFT code and BoltzTraP2 26.3.1"}, "notes": ["A carrier's mass is the harmonic mean over directions.", "The distance to the next band is the least at one k-point, among the states within 0.1 eV of the edge.", "A density-of-states mass gives the effective density of states at 300 K, and can lie under the conductivity mass where a band isn't parabolic.", "Values are capped at 50 mₑ. A heavier mass is only rough, and the interpolation's noise can make it far too light.", "Coordinates of k are in the reciprocal axes of the conventional cell.", "The remaining notes are on the crystal's structure and ground state.", "The gap in r²SCAN+rVV10 is typically 20 to 30% too narrow, by our tests."], "caution": "Some of these results are doubtful; see the notes after them.", "values": {"electron_mass_mₑ": 5.1, "electron_masses_by_direction_mₑ": {"at 6° from b": 2.2, "at 16° from [1−11]": 12, "at 23° from the normal to the bc plane": 24}, "electron_density_of_states_mass_mₑ": 5.9, "effective_density_of_conduction_states_at_300_K_per_cm3": 3.6e+20, "conduction_bottom_at": "zone-boundary point k = (0.5, 0, 0)", "distance_to_the_next_conduction_band_eV": 0.05, "hole_mass_mₑ": "over 50", "hole_masses_by_direction_mₑ": {"at 9° from c": "over 50", "at 16° from [1−10]": "over 50", "at 24° from the normal to the bc plane": "over 50"}, "hole_density_of_states_mass_mₑ": 25, "effective_density_of_valence_states_at_300_K_per_cm3": 3.2e+21, "valence_top_at": "zone-boundary point k = (0.5, 0.5, 0)", "distance_to_the_next_valence_band_eV": 0.03}, "structure": {"cell": {"a": 6.534, "b": 8.744, "c": 9.95, "alpha": 64.37, "beta": 77.02, "gamma": 82.52}, "sites": [["Zn", "1a", 0, 0, 0], ["C", "2i", 0.0341, 0.3672, 0.7294], ["C", "2i", 0.1604, 0.5018, 0.6577], ["C", "2i", 0.163, 1.0003, 0.6709], ["C", "2i", 0.2664, 0.7831, 0.8574], ["C", "2i", 0.2701, 0.3131, 0.8686], ["C", "2i", 0.2847, 0.9034, 0.6057], ["O", "2i", 0.2851, 0.9183, 0.0902], ["O", "2i", 0.3224, 0.0732, 0.2052], ["O", "2i", 0.3487, 0.7985, 0.3193], ["O", "2i", 0.3911, 0.3513, 0.4344], ["O", "2i", 0.4047, 0.4773, 0.1538], ["N", "2i", 0.1048, 0.2512, 0.859], ["N", "2i", 0.1526, 0.9243, 0.8263], ["N", "2i", 0.3106, 0.4666, 0.7474], ["N", "2i", 0.319, 0.9314, 0.2064], ["N", "2i", 0.352, 0.7649, 0.7263], ["H", "2i", 0.1042, 0.6551, 0.3008], ["H", "2i", 0.0844, 0.1208, 0.6159], ["H", "2i", 0.1649, 0.6148, 0.5534], ["H", "2i", 0.2956, 0.6934, 0.9674], ["H", "2i", 0.3303, 0.9152, 0.4904], ["H", "2i", 0.3626, 0.2546, 0.9567], ["S", "2i", 0.4985, 0.5971, 0.717]], "relaxed_in": "r²SCAN+rVV10", "starting_structure": "a measured one from the Crystallography Open Database"}, "ground_state": {"method": "r²SCAN+rVV10", "program": "dft", "energy_above_hull_meV_per_atom": 444, "magnetic_order": "none"}, "notes_on_the_results": {"notes": ["The valence band comes within 0.02 eV of its top at the zone-boundary point k = (0.5, 0, 0) too.", "Holes, whose edge lies at the zone-boundary point k = (0.5, 0.5, 0): 130 mₑ at 9° from c, 570 at 16° from [1−10] and 1300 at 24° from the normal to the bc plane, with a harmonic mean of 300. Their band comes within 0.02 eV of that edge at the zone-boundary point k = (0.5, 0, 0), where the gap counts as direct. Their density-of-states mass, with all bands and valleys, is 25.2 mₑ. At the edge's own wavevector, the next band lies 0.05 eV lower. Among the states within 0.1 eV of the edge, that vertical distance falls to about 0.03 eV.", "HSE06 puts the valence top at zone-boundary point k = (0, 0, 0.5), so the holes' masses may differ from these."], "on_the_method": {"known_error": "We have no test on bands as narrow as its electrons' and holes', whose masses depend strongly on the functional, and whose real carriers often hop as small polarons."}}, "run_times": {"this_property": ["r²SCAN+rVV10 single point with band energies, 4 runs (47 atoms, 24 k-points): from 19 s (bands at 58 k-points) to 46 s (bands at 320 k-points) on 16 vCPUs (AMD EPYC), summing to 2.4 min.", "BoltzTraP2, band interpolation and Boltzmann transport (47 atoms, 8 bands, 316 irreducible k-points): 3 s on 4 vCPUs (AMD EPYC).", "Together these used 39 vCPU-minutes."]}}